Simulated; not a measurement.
{"formula": "Na3TlCl6", "space_group": "C2", "property": "band gap", "method": {"name": "HSE06, without phonons or spin–orbit coupling, but for the values that name the coupling", "program": "dft", "known_error": "In our tests on 150 semiconductors to which it gave 1 to 4 eV, HSE06 missed the measured gap by 0.3 eV on average, and was up to about 1 eV too narrow in ionic ones."}, "notes": ["The change that spin–orbit coupling makes to the gap is from HSE06 made self-consistent with it.", "Coordinates of k are in the reciprocal axes of the conventional cell."], "values": {"band_gap_eV": 3.71, "gap_type": "indirect", "valence_top_at": "zone-boundary point k = (0, 1, 0)", "conduction_bottom_at": "Γ", "least_direct_gap_eV": 3.87, "least_direct_gap_at": "Γ", "band_gap_with_spin_orbit_eV": 3.71, "least_direct_gap_with_spin_orbit_eV": 3.86}, "structure": {"cell": {"a": 6.836, "b": 11.711, "c": 6.74, "beta": 109.97}, "sites": [["Na", "2a", 0, 0, 0], ["Na", "2a", 0, 0.3305, 0], ["Na", "2b", 0, 0.4932, 0.5], ["Tl", "2a", 0, 0.6681, 0], ["Cl", "4c", 0.2337, 0.509, 0.2387], ["Cl", "4c", 0.2315, 0.6647, 0.7653], ["Cl", "4c", 0.2403, 0.8275, 0.2346]], "relaxed_in": "r²SCAN+rVV10", "starting_structure": "a calculated one, made by putting other elements into a structure from the Materials Project or the Crystallography Open Database and relaxing it with the learned potential PET-OMat"}, "ground_state": {"method": "r²SCAN+rVV10", "program": "dft", "energy_above_hull_meV_per_atom": 4, "band_gap_eV": 2.9, "band_gap_with_spin_orbit_eV": 2.91, "magnetic_order": "none"}, "run_times": {"this_property": ["HSE06 single point with band energies (10 atoms, 36 k-points, bands at 5 k-points): 37 s on 16 vCPUs (Intel Xeon).", "HSE06 single point (10 atoms, 20 k-points): 5 s on 16 vCPUs (AMD EPYC).", "HSE06+SOC single point (10 atoms, 20 k-points): 44 s on 16 vCPUs (AMD EPYC).", "Together these used 23 vCPU-minutes."]}}